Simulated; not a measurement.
{"formula": "Y6Mg23As", "space_group": "Fm-3m", "property": "relaxed structure and formation energy", "method": {"name": "r²SCAN", "program": "dft", "known_error": "On alloys and other crystals with few anions or none in our tests, it missed measured formation enthalpies by 0.05 eV per atom and volumes by 1.5% on average. Its competing phases and elements may have used any of our builds. Put on one zero, their energies agreed within 0.13 meV per atom in nine of ten, but about one magnetic run in fifty ended in another state."}, "notes": ["A learned potential took the relaxation's first steps, and DFT finished it. No distortion of lower symmetry was looked for, except any that an order of spins or orbitals brings, so the crystal may be unstable against one.", "The hull is built from a list of measured and predicted phases of these elements, in the same method. Most of those were relaxed by a learned potential and then loosely by DFT, which in a few left the potential's cell as it was.", "In our tests the cohesive energies of 22 transition metals missed by 0.4 eV per atom on average, and a compound carries its elements' errors in proportion.", "The states at the Fermi level are averaged over about 0.1 eV.", "A label such as Mg1 counts that element's sites, in the structure's order.", "The formation energy is relative to hcp Y (ferromagnetic in r²SCAN, unlike the real metal; the moments lower that metal by about 40 meV per Y atom), hcp Mg and black As (not its usual form).", "Our list of phases has no other structure of this formula, so none was compared."], "values": {"formation_energy_eV_per_atom": -0.205, "energy_above_hull_meV_per_atom": 0, "cohesive_energy_eV_per_atom": 2.44, "band_gap_eV": 0.0, "states_at_fermi_level_per_eV_per_atom": 0.56, "unenhanced_sommerfeld_coefficient_mJ_per_K2_per_mol_of_atoms": 1.33, "density_g_per_cm3": 2.66, "volume_Å3_per_atom": 24.28, "magnetic_order": "none", "dimensions_of_bonding": 3, "is_polar": false, "nearest_neighbours_Å": {"Y–As": 2.86, "Mg–Mg": 2.92}, "neighbours": {"Y": "1 As at 2.86 Å and 12 Mg (4 at 3.45, 4 at 3.53 and 4 at 3.64 Å)", "Mg1": "8 Mg at 3.00 Å [cube]", "Mg2": "8 Mg (4 at 2.92 and 4 at 3.13 Å) and 4 Y at 3.64 Å [icosahedron]", "Mg3": "10 Mg at 3.00 to 3.46 Å and 3 Y at 3.53 Å", "Mg4": "9 Mg (3 at 2.92, 3 at 3.15 and 3 at 3.25 Å) and 3 Y at 3.45 Å [icosahedron]", "As": "6 Y at 2.86 Å [AsY₆ octahedron]"}, "lowest_mixture_of_other_formulas": [{"formula": "Y2Mg7", "space_group": "Cmcm", "share_of_atoms": 0.75, "formation_energy_eV_per_atom": -0.092, "structure_is_by_analogy": true}, {"formula": "Mg", "share_of_atoms": 0.183}, {"formula": "YAs", "space_group": "Fm-3m", "share_of_atoms": 0.067, "formation_energy_eV_per_atom": -1.816, "structure_is_from": "the Materials Project"}], "energy_above_that_mixture_meV_per_atom": -16}, "structure": {"cell": {"a": 14.283}, "sites": [["Y", "24e", 0.2996, 0, 0], ["Mg", "4a", 0, 0, 0], ["Mg", "24d", 0, 0.25, 0.25], ["Mg", "32f", 0.1211, 0.1211, 0.1211], ["Mg", "32f", 0.3304, 0.3304, 0.3304], ["As", "4b", 0.5, 0.5, 0.5]], "relaxed_in": "r²SCAN", "before_relaxation": {"source": "a guess, made by putting other elements into another crystal's structure, and relaxing or resizing it with learned potentials", "space_group": "Fm-3m", "cell": {"a": 14.265}, "sites": [["Y", "24e", 0.3004, 0, 0], ["Mg", "4a", 0, 0, 0], ["Mg", "24d", 0, 0.25, 0.25], ["Mg", "32f", 0.1194, 0.1194, 0.1194], ["Mg", "32f", 0.3293, 0.3293, 0.3293], ["As", "4b", 0.5, 0.5, 0.5]]}}, "notes_on_the_results": {"notes": ["The relaxed crystal is itself among the listed phases, one built by analogy with a form of Ce₆Mg₂₃As.", "No lower state came from starting with parallel or opposed spins."]}, "run_times": {"relaxation_and_ground_state": ["The learned potential PET-MAD, first guess at the structure, which DFT may not use (30 atoms): 12 s on 4 vCPUs (AMD EPYC).", "r²SCAN single point, 2 runs (30 atoms): 32 s (4×4×4 k-mesh, light settings) and 3.4 min (16 k-points, spin-polarised) on 4 vCPUs (Intel Xeon).", "r²SCAN single point, 8 runs: from 9 s (30 atoms, 5×5×5 k-mesh) to 73 s (30 atoms, 4×4×4 k-mesh, spin-polarised, light settings) on 16 vCPUs, summing to 3.8 min.", "r²SCAN relaxation (30 atoms, 4×4×4 k-mesh, 5 steps): 32 s on 16 vCPUs (Intel Xeon).", "r²SCAN single point with band energies (30 atoms, 4×4×4 k-mesh, bands at 32 k-points): 23 s on 16 vCPUs (Intel Xeon).", "Together these used 92 vCPU-minutes."]}}